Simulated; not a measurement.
{"property": "binding energies and charge levels of a defect pair", "host": "silicon", "formula": "Si", "space_group": "Fd-3m", "defect": "B on a site of Si next to an interstitial O", "symbol": "B_Si–O_i", "method": "The defects' values and the gaps are calculated by DFT, and not measured. The main ones are the hybrid HSE06's, with r²SCAN's beside them where those were obtained. The program is the DFT code, a plane-wave PAW code, at 420 eV, with one mean-value k-point in each supercell. In every functional the cell is held at r²SCAN's lattice, and the host's sites and the distances between them are r²SCAN's. At each charge r²SCAN relaxed many starts in the small cell (sites, bonds made or broken, spins and random moves), and the best of those in the main cell. HSE06 then relaxed the best few at the charges that might be stable, with further starts where a carrier might settle on one atom. In the main cell the lowest states' energies add r²SCAN's change from that k-point to a 2×2×2 mesh. Charged cells have Kumagai and Oba's correction (Phys. Rev. B 89, 195205), by our own code, with the static permittivity. Band edges are the perfect crystal's in the same functional, a hybrid's from a coarse mesh plus r²SCAN's change to a fine one, and they aren't shifted to the measured gap. As a check of the size, r²SCAN's lowest structures were relaxed again in the large cell. There is no spin–orbit coupling, dispersion term or vibrational energy. Each run's spin is collinear and fixed. Open shells with no net spin were tried only on dangling bonds in a covalent crystal, or where some moments had turned over by themselves. Holes on separate anions were mostly tried only with parallel spins, so their net spin is undecided.", "known_error": "Against 60 measured levels of pairs, most of them in Si and none a deep one in an oxide, this method's HSE06 missed by 0.09 eV on average and by at most 0.42, so close levels or spins may be in the wrong order, and 14 of the 60 came out metastable or at or beyond a band's edge. Against 18 measured binding energies HSE06 missed by 0.21 eV on average and by at most 0.74, nearly always binding too strongly. Other functionals' values weren't checked against measurements. Levels in wide-gap oxides and nitrides are probably less sure, since they move with the share of exact exchange. The large cell moved about 95% of r²SCAN's levels and bindings by 0.09 eV or less, though it tends to move a layered host's further. Searching 61 defects again, with three times the random moves, found a lower state in HSE06 for 5 of them, by 0.2 to 0.5 eV, and at 7 of 183 stable charges.", "definitions": "The two parts are nearest neighbours of their kinds of site, and an interstitial lies beside its partner or on an atom beside it. A binding energy is the separate parts' energy less the pair's, so it's positive where they attract. At a fixed charge the parts share it in the cheapest way that their counted states allow, which may leave a hole (h⁺) or an electron (e⁻) to the crystal. At a given Fermi level each has its own stable charge, and electrons come and go at that level. A neutral defect is the lowest of its neutral state and its charged ones with their carriers given to the crystal, at the band's edge or self-trapped. Each charge has the lowest sites, shape and spin that were found for it, so a level may join states on unlike sites. Levels are thermodynamic. Stable charges, structures and unlabelled values are HSE06's. A level at or just beyond an edge is of a localised state, and may lie inside the real gap, above all where HSE06's is too narrow. Another functional's values are for the same charges, from its own valence band, and may lie outside its own gap. They're left out where no such state was obtained in it, or its lowest isn't counted. A state isn't counted if a carrier has over 30% of its weight spread on the far half of the atoms, so shallow, hydrogen-like levels are missing, and such a donor or acceptor shows as charged across the gap. Nor is one in which the host breaks down at an extreme charge, by joining its anions with more holes than the parts bring or by further atoms leaving their sites, though most that have a milder charge's shape do count, as do most pairs with v_O at +2. Such states weren't searched in full. A state's energy is its cell's less the perfect cell's, with its electrons exchanged at the valence band's top and no reservoir for its atoms. Its nearest atoms are in Å from its middle. An atom's moment is the spin in its share of the cell, which can be a neighbour's dangling bond's. A small v is a vacancy.", "notes_with_values_in_HSE06_unless_they_name_another_method": [], "band_gap_eV": {"HSE06": 1.14, "r2SCAN": 0.77}, "binding_energies": {"at_fixed_charge": [{"reaction": "B_Si(-1) + O_i(0) → B_Si–O_i(-1)", "binding_eV": {"HSE06": 0.23, "r2SCAN": 0.24, "r2SCAN_in_the_large_cell": 0.23}}], "by_fermi_level_in_HSE06": [{"fermi_level": "the valence band's top", "reaction": "B_Si(-1) + O_i(0) → B_Si–O_i(-1)", "binding_eV": {"HSE06": 0.23}}, {"fermi_level": "mid-gap", "reaction": "B_Si(-1) + O_i(0) → B_Si–O_i(-1)", "binding_eV": {"HSE06": 0.23}}, {"fermi_level": "the conduction band's bottom", "reaction": "B_Si(-1) + O_i(0) → B_Si–O_i(-1)", "binding_eV": {"HSE06": 0.23}}], "between_neutral_defects_in_HSE06": {"binding_eV": {"HSE06": 0.23}, "with_their_carriers_in_the_crystal": ["B_Si–O_i(-1)", "B_Si(-1)"]}}, "stable_charges_in_HSE06": [-1], "charge_transition_levels": [], "parts_alone": {"B_Si": {"stable_charges_in_HSE06": [-1], "charge_transition_levels": []}, "O_i": {"stable_charges_in_HSE06": [0], "charge_transition_levels": []}}, "states": [{"method": "HSE06, with r²SCAN's change to the finer mesh in its energy", "charge": 1, "stable_for_fermi_levels_eV": null, "net_spin_μB": 0, "structure": "One O lies 0.92 Å from a 4-fold site of Si, with 1 B at 1.44 Å and 2 Si at 1.89 Å. One B lies 0.51 Å from a 4-fold site of Si, with 1 O at 1.44 Å and 2 Si at 2.04 to 2.05 Å. Those two atoms are 1.44 Å apart.", "energy_eV": {"HSE06": -85.542}, "of_which_Kumagai_Oba_correction_eV": 0.099}, {"method": "HSE06, with r²SCAN's change to the finer mesh in its energy", "charge": -1, "stable_for_fermi_levels_eV": [0.0, 1.14], "net_spin_μB": 0, "structure": "One B lies on a 4-fold site of Si, with 4 Si at 2.03 to 2.09 Å. One O lies between the sites, with 2 Si at 1.61 Å. Those two atoms are 2.93 Å apart. Of the host's other atoms, these have drawn apart: Si–Si from 2.36 to 3.22 Å.", "energy_eV": {"HSE06": -85.896}, "of_which_Kumagai_Oba_correction_eV": 0.109, "nearest_atoms": ["B -1.02 -0.23 1.03", "O 1.02 0.23 -1.03", "Si 2.03 -0.54 -2.02", "Si 0.07 1.10 -0.06", "Si -2.20 0.95 2.21", "Si 0.28 -1.44 2.13", "Si -2.11 -1.44 -0.26", "Si 0.49 -1.75 -3.26", "Si 3.27 -1.75 -0.47", "Si -0.99 2.46 -1.69", "Si 1.70 2.46 1.00", "Si 3.24 1.05 -3.23"], "next_state_found": {"method": "HSE06, with r²SCAN's change to the finer mesh in its energy", "higher_by_eV": {"HSE06": 0.29}, "net_spin_μB": 0, "structure": "One B lies 0.31 Å from a 4-fold site of Si, with 1 O at 1.40 Å and 3 Si at 2.09 Å. One O lies between the sites, with 1 B at 1.40 Å and 1 Si at 1.59 Å. Those two atoms are 1.40 Å apart."}}], "search": {"charges_tried": [-3, -2, -1, 0, 1, 2, 3], "r2SCAN_relaxations_in_the_small_cell": 377, "r2SCAN_relaxations_in_the_main_cell": 19, "HSE06_relaxations": 6}, "host_crystal": {"lattice": "relaxed in r²SCAN", "primitive_cell_Å": ["0.0000 2.7221 -2.7221", "-2.7221 -2.7221 0.0000", "0.0000 2.7221 2.7221"], "atoms_Å": ["Si -2.0415 0.6805 -2.0416", "Si -0.6805 2.0416 2.0416"], "static_permittivity_in_r2SCAN_xx_yy_zz": [11.7, 11.7, 11.7], "supercells": {"small": {"atoms": 64, "nearest_image_Å": 10.9}, "main": {"atoms": 216, "nearest_image_Å": 16.3, "matrix": [[-3, -6, -3], [-3, 0, 3], [-3, 0, -3]], "k_point": [0.23, -0.23, -0.25]}, "large": {"atoms": 512, "nearest_image_Å": 21.8}}}, "run_times": ["search of many r²SCAN relaxations, four at a time, in the small cell, 12 runs (64 to 65 atoms): 269 to 1,173 s each on 16 vCPUs (AMD EPYC).", "r²SCAN relaxation, in the main cell, 20 runs: 70 to 565 s each on 8 vCPUs (AMD EPYC).", "HSE06 band edges, in the primitive cell (2 atoms): 7 s on 32 vCPUs (AMD EPYC).", "r²SCAN band edges, in the primitive cell, 2 runs (2 atoms): 6 to 14 s each on 32 vCPUs (AMD EPYC).", "HSE06 relaxation, in the main cell, 7 runs: 7 to 38 s each on one H100.", "r²SCAN single point, in the main cell on 2×2×2 k-points, 8 runs: 87 to 151 s each on 16 vCPUs (AMD EPYC).", "r²SCAN single point, in the main cell, 4 runs: 52 to 55 s each on 8 vCPUs (AMD EPYC).", "r²SCAN relaxation, in the large cell: 113 s on 32 vCPUs (AMD EPYC).", "r²SCAN relaxation, in the large cell: 9 s on one H100."]}